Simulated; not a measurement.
{"material": "amorphous SiO₂/largely crystalline HfO₂ with an oxide layer of 50% Eu and 50% Lu, at 10.9×10¹⁴ cations/cm²", "family": "thinner and thicker dipole layers between amorphous silica and largely crystalline hafnia", "design": {"dopant": "Eu", "codopant": "Lu", "share": 50, "cations": 12}, "added_cations_1e14_per_cm2": {"Eu": 5.44, "Lu": 5.44}, "method": "Learned potentials made this structure. NEP89 quenched the two films, and PET-MAD relaxed them, and then, with every mass set to 25 u, melted the middle of the stack at 5000 K, held it at 3200 K for 4.5 ps, cooled it to 1400 K in 9 ps and then to 100 K, and relaxed it. r²SCAN in VASP at 420 eV (PAW, Γ point, dipole correction) then relaxed it for up to 12 steps, towards 0.12 eV/Å. Atoms tagged 0 stayed where the potentials put them, and those tagged 2 moved as one body. A threshold shift is the vacuum step of a blank, which is the same stack with a layer of HfO₂, less this stack's. The learned potential is poor for open 4f shells, so it melted Y in place of Eu, and only the DFT relaxation tells the two apart. There Eu is trivalent, with its 4f electrons held in the core, so their levels are left out of the gap. Our DFT code has no PAW file of Eu, Gd or Yb with 4f in the core, so VASP calculated these cells. The undoped ones are our DFT code's. The blank's layer has as many cations as this one. What HSE06 adds to the blank is taken from a blank with eight. No cell was tested for whether bonds still join the silica to the hafnia.", "check_against_measurements": "At this dose the method failed its check. With La, Al and Y, mean shifts from the blank were 0.37 V off, where predicting no shift gives 0.29, though the three came out in the measured order. From the stack with no layer, which wasn't the check's zero, they were 0.20 V off. The measured values were interpolated or scaled from other doses, and the other elements and quantities are unchecked at this one. No measured shift was compared for Eu. No measured shift was compared for Lu.", "limits": "There is no silicon channel, gate metal or fixed charge, and the layer was put at the interface by hand. The potentials have no explicit long-range electrostatics. PET-MAD's energies favour large dipoles more than r²SCAN's do, so it probably exaggerates differences between layers. The slab's free faces can set its gap. The melt's height is fixed by an assumed volume for each oxide, which the added thickness mostly repeats.", "note": "This is one small glass. Its step scatters from glass to glass by 0.6 to 1.2 V, depending on the layer, so only the mean of many is a prediction. A state's shares are of its weight inside VASP's PAW spheres, and another division would give other shares.", "zero_of_the_shifts": "The blank only adds HfO₂ to HfO₂, which should shift nothing, yet its vacuum step lies 0.41 ± 0.05 V from that of the stack with no layer, for an unknown cause. So the zero of these shifts is unsure by about that much, and those from the blank were mostly more negative than the measured ones.", "threshold_shift_of_all_cells_V": {"mean": -0.545, "standard_error": 0.083, "cells": 128, "mean_from_the_stack_with_no_layer": -0.135}, "r2SCAN": {"vacuum_step_hafnia_less_silica_eV": -0.815, "slab_gap_eV": 4.024, "highest_filled_state_shares": {"Si": 0.0, "O": 0.88, "Hf": 0.03, "Lu": 0.05, "Eu": 0.04}, "lowest_empty_state_shares": {"Si": 0.03, "O": 0.21, "Hf": 0.48, "Lu": 0.17, "Eu": 0.11}, "threshold_shift_V": -0.809, "largest_force_left_eV_per_angstrom": 0.227, "dopants": {"Eu": {"effective_coordination_number": 5.96, "oxygen_bond_angstrom": 2.337, "share_of_its_oxygens_on_Si": 0.32, "share_of_its_oxygens_on_Hf": 0.48}, "Lu": {"effective_coordination_number": 5.17, "oxygen_bond_angstrom": 2.186, "share_of_its_oxygens_on_Si": 0.27, "share_of_its_oxygens_on_Hf": 0.62}}, "Si_O_Si_bridges": 42, "oxygens_on_one_Si": 12, "O_O_bonds": 0}, "structure_from_the_learned_potentials": {"cell_angstrom": [10.5, 10.5, 30.0], "elements": "Si Si O O O O Si Si O Si Si Si O O Si O O O O O Si Si Si O Si Si O O Si Si O Si O O O O O Si Si O O O O O O O O O O O Si O Si O O O Si O O O Si O O O O O O O O Si Si O O O O O Hf Hf Hf O O O Hf O O O O O Hf O Hf O Hf O O O O Hf O O Hf O Hf Hf Hf O O Hf Hf O Hf O O O O O Hf O O O O O Hf Hf Hf O Hf O Hf O O O O O O Hf O O O O O Hf O Hf Lu O O O Eu Eu O Lu O Eu O O Lu Lu O O O Eu O O Lu O O Lu O O Eu Eu O O", "tags": "111011101000100000101010100111110001000011100110010010100101111001100101112111111212122221212121122212221112112222121112212121122211112222221121111111111111111111111111111111", "positions_angstrom": [[2.856, 1.284, 11.608], [8.387, 0.767, 9.052], [1.904, 5.842, 9.555], [2.651, 1.291, 7.089], [2.224, 0.024, 10.754], [10.377, 3.764, 13.204], [3.764, 7.866, 12.334], [8.625, 1.405, 5.98], [5.82, 8.972, 16.535], [2.862, 2.906, 7.02], [1.826, 6.92, 8.373], [10.411, 3.842, 5.93], [3.756, 9.524, 20.482], [6.499, 3.457, 7.253], [7.624, 4.631, 7.297], [4.256, 3.054, 6.098], [7.015, 5.874, 6.473], [8.949, 10.359, 5.557], [7.943, 10.243, 11.752], [7.37, 8.236, 5.432], [8.304, 1.377, 11.725], [3.783, 0.12, 7.127], [3.06, 3.942, 10.133], [3.461, 9.398, 6.096], [9.564, 9.957, 11.315], [7.291, 8.768, 8.638], [8.755, 1.414, 7.623], [3.011, 0.083, 14.839], [1.437, 3.574, 12.834], [7.925, 6.032, 10.102], [1.845, 2.006, 12.647], [4.32, 10.45, 13.874], [2.096, 7.242, 5.227], [6.136, 8.044, 7.748], [7.091, 1.838, 5.494], [4.102, 0.736, 12.47], [9.135, 4.276, 6.843], [0.604, 6.722, 5.714], [6.324, 7.329, 6.284], [3.176, 3.6, 8.478], [2.301, 4.175, 14.088], [9.92, 0.966, 11.97], [8.074, 1.907, 10.188], [7.843, 4.937, 8.861], [9.776, 2.42, 5.348], [7.619, 7.629, 9.791], [1.664, 8.331, 9.291], [1.421, 3.504, 6.513], [3.222, 7.095, 7.549], [9.294, 5.876, 10.992], [3.409, 7.758, 6.071], [8.639, 8.682, 7.679], [5.344, 5.192, 11.886], [4.869, 7.239, 5.562], [3.842, 8.478, 10.808], [10.0, 7.893, 5.449], [8.78, 8.806, 6.03], [3.323, 2.377, 10.554], [7.026, 10.352, 8.886], [6.833, 5.514, 11.219], [2.539, 4.498, 15.682], [4.364, 8.866, 13.461], [1.877, 4.331, 11.408], [5.224, 0.85, 6.902], [3.758, 9.966, 8.588], [2.184, 7.573, 12.661], [4.409, 4.696, 10.644], [0.204, 5.249, 5.093], [0.657, 6.54, 7.331], [2.891, 9.359, 9.825], [5.748, 2.313, 6.381], [9.538, 10.273, 9.684], [3.953, 5.259, 15.883], [5.772, 0.85, 18.847], [7.877, 2.438, 24.901], [5.487, 2.476, 16.694], [6.113, 0.448, 16.547], [4.756, 4.226, 20.73], [4.773, 7.672, 20.636], [7.501, 6.076, 14.378], [0.483, 0.598, 19.13], [2.627, 5.943, 24.895], [10.306, 7.808, 20.825], [10.318, 2.441, 24.844], [0.769, 4.476, 19.062], [7.879, 5.937, 24.896], [2.62, 9.442, 24.899], [10.272, 7.694, 22.887], [9.023, 7.69, 24.474], [0.738, 5.918, 21.202], [6.436, 9.438, 23.374], [8.714, 4.071, 19.135], [9.024, 0.687, 24.476], [3.513, 7.382, 18.811], [7.549, 4.184, 23.084], [2.656, 2.997, 16.445], [8.444, 0.566, 19.226], [3.77, 0.689, 24.474], [5.022, 0.688, 22.889], [7.552, 0.686, 23.088], [4.058, 2.619, 18.112], [5.023, 7.687, 22.887], [3.77, 7.691, 24.471], [3.773, 4.19, 24.476], [10.013, 0.736, 20.844], [9.092, 6.204, 17.229], [10.459, 1.979, 16.711], [1.187, 5.943, 23.368], [1.792, 1.027, 16.186], [3.524, 5.968, 21.038], [6.437, 5.937, 23.373], [7.55, 7.689, 23.086], [5.022, 4.188, 22.891], [10.274, 0.689, 22.888], [3.818, 2.27, 20.198], [10.319, 5.942, 24.841], [2.189, 5.876, 19.53], [8.679, 8.91, 17.811], [6.286, 6.14, 16.892], [2.3, 7.693, 23.08], [2.302, 0.692, 23.083], [6.243, 9.472, 21.185], [6.436, 2.435, 23.374], [7.665, 9.05, 19.641], [1.184, 9.442, 23.369], [0.914, 2.438, 21.248], [4.905, 0.666, 20.731], [10.314, 9.442, 24.844], [1.187, 2.441, 23.371], [2.625, 2.442, 24.9], [1.033, 9.463, 21.187], [3.105, 0.799, 17.808], [6.083, 5.857, 21.085], [5.905, 3.931, 19.093], [5.061, 9.438, 24.842], [9.024, 4.186, 24.472], [5.067, 2.438, 24.848], [5.069, 5.942, 24.847], [7.872, 9.438, 24.907], [2.301, 4.191, 23.084], [0.946, 7.624, 19.108], [10.234, 3.949, 20.719], [10.273, 4.187, 22.886], [9.635, 0.172, 17.572], [7.379, 2.426, 19.578], [6.126, 7.788, 19.186], [6.114, 2.423, 21.288], [10.03, 8.029, 15.167], [7.268, 5.815, 18.867], [7.878, 7.53, 15.914], [10.349, 8.668, 11.777], [2.085, 9.657, 19.096], [8.059, 0.67, 16.248], [6.141, 4.486, 15.418], [4.668, 6.555, 12.418], [9.02, 9.438, 21.086], [0.524, 7.365, 16.879], [4.35, 7.335, 16.793], [0.945, 9.776, 17.09], [5.78, 4.287, 13.14], [8.902, 2.407, 21.064], [9.278, 1.836, 14.613], [3.472, 4.446, 18.932], [8.594, 7.222, 20.013], [0.786, 6.755, 11.187], [8.363, 3.657, 15.442], [5.613, 0.494, 14.631], [1.265, 8.897, 14.345], [7.884, 2.386, 12.865], [2.412, 7.857, 15.891], [9.91, 4.195, 17.169], [8.275, 4.689, 12.998], [0.452, 0.397, 14.741], [1.256, 5.262, 16.362]]}, "structure_after_r2SCAN": {"cell_angstrom": [10.5, 10.5, 30.0], "elements": "Si Si O O O O Si Si O Si Si Si O O Si O O O O O Si Si Si O Si Si O O Si Si O Si O O O O O Si Si O O O O O O O O O O O Si O Si O O O Si O O O Si O O O O O O O O Si Si O O O O O Hf Hf Hf O O O Hf O O O O O Hf O Hf O Hf O O O O Hf O O Hf O Hf Hf Hf O O Hf Hf O Hf O O O O O Hf O O O O O Hf Hf Hf O Hf O Hf O O O O O O Hf O O O O O Hf O Hf Lu O O O Eu Eu O Lu O Eu O O Lu Lu O O O Eu O O Lu O O Lu O O Eu Eu O O", "tags": "111011101000100000101010100111110001000011100110010010100101111001100101112111111212122221212121122212221112112222121112212121122211112222221121111111111111111111111111111111", "positions_angstrom": [[2.982, 1.103, 11.566], [8.388, 0.763, 9.034], [1.808, 5.902, 9.579], [2.651, 1.291, 7.089], [2.274, -0.166, 10.821], [10.458, 3.526, 13.039], [3.803, 7.715, 12.179], [8.625, 1.405, 5.98], [5.904, 8.782, 16.32], [2.862, 2.906, 7.02], [1.826, 6.92, 8.373], [10.411, 3.842, 5.93], [3.884, 9.286, 20.202], [6.499, 3.457, 7.253], [7.624, 4.631, 7.297], [4.256, 3.054, 6.098], [7.015, 5.874, 6.473], [8.949, 10.359, 5.557], [7.879, 10.064, 11.583], [7.37, 8.236, 5.432], [8.172, 1.201, 11.688], [3.783, 0.12, 7.127], [3.167, 3.686, 10.122], [3.461, 9.398, 6.096], [9.535, 9.852, 11.216], [7.291, 8.768, 8.638], [8.755, 1.414, 7.623], [3.272, -0.049, 14.75], [1.524, 3.396, 12.704], [7.917, 6.029, 10.084], [1.981, 1.839, 12.594], [4.523, 10.285, 13.728], [2.096, 7.242, 5.227], [6.136, 8.044, 7.748], [7.091, 1.838, 5.494], [4.289, 0.625, 12.362], [9.135, 4.276, 6.843], [0.604, 6.722, 5.714], [6.324, 7.329, 6.284], [3.176, 3.6, 8.478], [2.351, 4.094, 13.923], [9.808, 0.813, 12.005], [8.048, 1.866, 10.195], [7.843, 4.937, 8.861], [9.776, 2.42, 5.348], [7.634, 7.624, 9.781], [1.653, 8.376, 9.187], [1.421, 3.504, 6.513], [3.222, 7.095, 7.549], [9.29, 5.822, 10.946], [3.409, 7.758, 6.071], [8.639, 8.682, 7.679], [5.37, 5.048, 11.809], [4.869, 7.239, 5.562], [3.898, 8.299, 10.649], [10.0, 7.893, 5.449], [8.78, 8.806, 6.03], [3.428, 2.114, 10.415], [7.026, 10.352, 8.886], [6.823, 5.473, 11.159], [2.656, 4.333, 15.519], [4.438, 8.718, 13.278], [1.956, 4.079, 11.25], [5.224, 0.85, 6.902], [3.758, 9.966, 8.588], [2.22, 7.487, 12.52], [4.477, 4.502, 10.574], [0.204, 5.249, 5.093], [0.657, 6.54, 7.331], [2.917, 9.263, 9.776], [5.748, 2.313, 6.381], [9.58, 10.297, 9.621], [4.067, 5.077, 15.715], [5.916, 0.608, 18.593], [7.98, 2.175, 24.593], [5.564, 2.192, 16.44], [6.261, 0.222, 16.338], [4.86, 3.979, 20.447], [4.871, 7.43, 20.353], [7.578, 5.88, 14.147], [0.618, 0.302, 18.882], [2.73, 5.68, 24.587], [10.412, 7.557, 20.538], [10.422, 2.178, 24.536], [0.918, 4.179, 18.845], [7.982, 5.674, 24.588], [2.723, 9.179, 24.591], [10.375, 7.431, 22.579], [9.126, 7.427, 24.166], [0.854, 5.671, 20.917], [6.54, 9.175, 23.066], [8.837, 3.82, 18.903], [9.127, 0.424, 24.168], [3.627, 7.145, 18.587], [7.653, 3.922, 22.776], [2.768, 2.806, 16.224], [8.565, 0.332, 18.957], [3.874, 0.426, 24.166], [5.126, 0.425, 22.581], [7.655, 0.423, 22.78], [4.185, 2.385, 17.892], [5.126, 7.424, 22.579], [3.874, 7.428, 24.163], [3.876, 3.927, 24.168], [10.121, 0.49, 20.563], [9.21, 6.006, 16.949], [10.593, 1.703, 16.504], [1.29, 5.68, 23.06], [1.944, 0.83, 16.01], [3.628, 5.71, 20.769], [6.54, 5.674, 23.065], [7.654, 7.426, 22.778], [5.126, 3.925, 22.583], [10.377, 0.426, 22.58], [3.951, 2.031, 19.959], [10.423, 5.679, 24.533], [2.3, 5.617, 19.272], [8.862, 8.651, 17.596], [6.374, 5.988, 16.629], [2.404, 7.43, 22.772], [2.405, 0.429, 22.775], [6.368, 9.239, 20.912], [6.539, 2.172, 23.066], [7.786, 8.817, 19.379], [1.287, 9.18, 23.061], [1.025, 2.165, 20.961], [5.025, 0.408, 20.453], [10.418, 9.18, 24.536], [1.29, 2.178, 23.063], [2.729, 2.179, 24.592], [1.159, 9.186, 20.898], [3.202, 0.589, 17.641], [6.182, 5.597, 20.787], [5.989, 3.624, 18.797], [5.165, 9.175, 24.534], [9.127, 3.923, 24.164], [5.171, 2.175, 24.54], [5.172, 5.679, 24.539], [7.975, 9.175, 24.599], [2.405, 3.928, 22.776], [1.062, 7.366, 18.835], [10.358, 3.682, 20.45], [10.376, 3.924, 22.578], [9.785, -0.082, 17.342], [7.498, 2.177, 19.327], [6.226, 7.595, 18.922], [6.244, 2.153, 21.005], [10.213, 7.829, 14.905], [7.366, 5.58, 18.59], [7.984, 7.393, 15.624], [10.308, 8.548, 11.61], [2.214, 9.379, 18.848], [8.206, 0.386, 16.044], [6.236, 4.206, 15.257], [4.638, 6.374, 12.339], [9.151, 9.194, 20.796], [0.61, 7.144, 16.656], [4.466, 7.148, 16.588], [1.087, 9.53, 16.823], [5.791, 4.09, 13.008], [9.023, 2.146, 20.783], [9.431, 1.578, 14.402], [3.586, 4.199, 18.689], [8.69, 6.994, 19.767], [0.736, 6.699, 11.168], [8.484, 3.454, 15.248], [5.896, 0.237, 14.391], [1.486, 8.724, 14.253], [7.748, 2.16, 12.855], [2.551, 7.625, 15.728], [10.027, 3.951, 16.931], [8.345, 4.459, 12.802], [0.702, 0.201, 14.508], [1.407, 5.096, 16.244]]}, "run_times": ["melt and quench of 2 cells with the learned potential PET-MAD, 64 runs (174 atoms): 2,977 to 5,186 s each on 4 vCPUs (AMD EPYC, Intel Xeon).", "r²SCAN relaxation in VASP, 128 runs (174 atoms): 2,202 to 7,858 s each on 16 vCPUs (AMD EPYC, Intel Xeon).", "HSE06 single point in VASP, 4 runs (174 atoms): 1,638 to 2,605 s each on 16 vCPUs (AMD EPYC, Intel Xeon)."]}